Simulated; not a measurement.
{"material": "Fm-3m ScB₁₂(110) on P4/mbm Mo₃B₂(110)", "family": "joints between two conductors", "design": {"substrate": "Mo3B2", "film": "ScB12", "fit": 1}, "method": "One abrupt interface between two stoichiometric slabs in vacuum, at 0 K, with the film strained to the substrate. Indices are on the axes of each space group's standard setting. Each crystal was relaxed beforehand in r²SCAN+rVV10 in VASP. The learned potential PET-MAD ranked its faces and endings, and with D3 chose the arrangement, and but for magnetic metals and some other magnets set the film's thinning and inner displacements and each slab's far face, which DFT holds as they are. r²SCAN+rVV10 in our DFT code (PAW, 480 eV, dipole correction) relaxed up to 6 Å on each side of the interface, and the same atoms of each slab alone, for up to three pairs of endings. The values are those of the pair with the highest work of separation less the cost of its two cuts, which is the potential's less what the bare slabs gain in DFT.", "check_against_measurements": {"summary": "The works were compared with published values for 30 pairs. The 6 pairs of solid elements, whose values rest on estimated surface energies, were 0.27 J/m² off (root mean square), but the 24 of a metal on a carbide, nitride or boride, mostly measured as liquid drops and then raised by 28% (the median by which the solid metals' calculated surface energies exceed their liquids' measured surface tensions), were 1.3 J/m² too high on average, and their differences hardly beat predicting none (1.15 against 1.26 J/m²). The work functions of 41 faces, nearly all of elements, were 0.31 eV off, and 0.11 eV too low on average. Works between other compounds, and the distance, are unchecked. About a fifth of the library was added after this comparison: most of its magnets, ordered alloys and semimetals, every crystal of over 24 atoms, and those with Pr, Nd or a noble gas.", "properties": {"work of separation": {"bar": "missed, with an error in a change of 1.18 J/m², against a bar of 0.45 and 1.44 for predicting no change", "least_change_taken_as_resolved": "1.45 J/m²"}, "contact potential": {"bar": "missed, with an error in a change of 0.41 eV, against a bar of 0.30 and 0.82 for predicting no change", "least_change_taken_as_resolved": "0.45 eV"}}}, "warnings": ["Nothing tests how far the two crystals would react in time, or whether this interface could be grown. Other faces, endings or oxygen contents can give very different values."], "caution": "Some of these results are doubtful; see the notes after them.", "substrate": {"formula": "Mo3B2", "space_group": "P4/mbm", "lattice_lengths_A": [6.01, 6.01, 3.142], "face": "(110)", "cells_in_the_ending": 1, "outer_planes_before_relaxing": "Mo, Mo₂ at 0.7 Å, Mo at 1.3 Å, B at 1.8 Å", "on_the_relaxed_bare_face": "each element's outermost atom lies at a depth of 0.0 Å for Mo and 1.6 Å for B", "bare_work_function_eV": 4.9}, "film": {"formula": "ScB12", "space_group": "Fm-3m", "lattice_lengths_A": [7.398, 7.398, 7.398], "face": "(110)", "cells_in_the_ending": 1, "outer_planes_before_relaxing": "B₅, B₅ at 0.9 Å, ScB₂ at 1.8 Å, B₅ at 2.6 Å", "on_the_relaxed_bare_face": "each element's outermost atom lies at a depth of 0.0 Å for B and 2.0 Å for Sc", "note": "The lattice lengths are the unstrained crystal's, and the bare levels the strained film's.", "bare_work_function_eV": 4.85}, "fit": "2 cells of ScB₁₂(110) on 3 of Mo₃B₂(110), with [1-12] along [1-11], in 80.1 Å² and 194 atoms; the film is strained by +4.0% and −0.5% in the plane and −0.4% along its normal", "values": {"work_of_separation_J_per_m2": 5.09, "shortest_distance_across_A": 2.19, "contact_potential_eV": -0.05}, "standard_errors": {}, "definitions": {"work_of_separation_J_per_m2": "The energy to part the interface into two relaxed slabs, with the film still strained.", "shortest_distance_across_A": "The shortest distance between an atom of the substrate and one of the film.", "contact_potential_eV": "The film's work function less the substrate's, on the bare faces that join."}, "search": ["the learned potential PET-MAD, with D3's dispersion, relaxed 48 placings of 6 pairs of endings, and has a work of separation of 5.28 J/m² for this one", "Mo₃B₂ ends, before relaxing and in one cell of its face, in Mo, Mo₂ at 0.7 Å, Mo at 1.3 Å, B at 1.8 Å", "ScB₁₂ ends, before relaxing and in one cell of its face, in B₅, B₅ at 0.9 Å, ScB₂ at 1.8 Å, B₅ at 2.6 Å"], "other_endings": ["in the same DFT with Mo₃B₂ ending in B, Mo at 0.5 Å, Mo₂ at 1.2 Å, Mo at 1.8 Å, which ranks 0.24 J/m² behind: contact potential −0.22 eV and work of separation 5.08 J/m², with a bare work function of 5.07 eV for Mo₃B₂ and B–B nearest across (its joined cell's furthest atom, of B, moved 0.60 Å)", "in the same DFT with Mo₃B₂ ending in B, Mo at 0.5 Å, Mo₂ at 1.2 Å, Mo at 1.8 Å and ScB₁₂ ending in ScB₂, B₅ at 0.9 Å, B₅ at 1.7 Å, ScB₂ at 2.6 Å, which ranks 0.59 J/m² behind: contact potential −0.80 eV and work of separation 4.71 J/m², with a bare work function of 5.07 eV for Mo₃B₂, a bare work function of 4.26 eV for ScB₁₂ and B–B nearest across (its joined cell's furthest atom, of Sc, moved 0.62 Å)"], "bonding": "shortest distance across 2.19 Å (B–Mo, the film's atom first); contacts within 1.17 times their covalent radii and 0.7 Å of both atoms' shortest: B–Mo 47.4 per nm² at 2.19–2.73 Å", "structure": {"cell_A": [[3.142, 8.5, 0.0], [-9.426, 0.0, 0.0], [0.0, 0.0, 35.84]], "symbols": "B Mo Mo B B B Mo Mo Mo Mo B Mo Mo B B B Mo Mo Mo Mo B Mo Mo B B B Mo Mo Mo Mo B Mo Mo B B B Mo Mo Mo Mo B Mo Mo B B B Mo Mo Mo Mo B Mo Mo B B B Mo Mo Mo Mo B Mo Mo B B B Mo Mo Mo Mo B Mo Mo B B B Mo Mo Mo Mo B Mo Mo B B B Mo Mo Mo Mo Sc B B B B B B B B B B B B Sc B B B B B B B B B B B B Sc B B B B B B B B B B B B Sc B B B B B B B B B B B B Sc B B B B B B B B B B B B Sc B B B B B B B B B B B B Sc B B B B B B B B B B B B Sc B B B B B B B B B B B B", "substrate_atoms": 90, "positions_from_the_learned_potential_A": [[-6.29, 2.12, 6.89], [-4.72, 3.59, 7.6], [-4.71, 0.66, 7.61], [-6.29, 5.46, 7.67], [-6.29, 7.29, 7.67], [-6.29, 2.12, 8.6], [-4.71, 6.37, 9.02], [-3.14, 8.5, 9.7], [-6.29, 4.25, 9.7], [-4.71, 2.13, 10.34], [-6.28, 6.37, 10.87], [-4.71, 7.84, 11.82], [-4.71, 4.91, 11.82], [-6.28, 1.17, 11.82], [-6.28, 3.08, 11.82], [-6.28, 6.38, 12.77], [-4.71, 2.12, 13.29], [-6.29, 4.25, 13.94], [-3.15, 8.49, 13.93], [-4.71, 6.37, 14.57], [-6.28, 2.13, 15.11], [-4.72, 3.6, 16.04], [-4.7, 0.64, 16.03], [-6.3, 5.4, 16.06], [-6.27, 7.34, 16.06], [-6.26, 2.14, 17.0], [-4.7, 6.35, 17.4], [-3.12, 8.41, 18.27], [-6.39, 4.34, 18.27], [-4.72, 2.09, 18.63], [-3.14, 2.12, 6.89], [-1.57, 3.59, 7.6], [-1.57, 0.66, 7.61], [-3.15, 5.46, 7.67], [-3.15, 7.29, 7.67], [-3.14, 2.12, 8.6], [-1.57, 6.37, 9.02], [-0.0, 8.5, 9.7], [-3.14, 4.25, 9.7], [-1.57, 2.13, 10.34], [-3.14, 6.37, 10.87], [-1.57, 7.84, 11.82], [-1.57, 4.91, 11.82], [-3.14, 1.17, 11.82], [-3.14, 3.08, 11.82], [-3.14, 6.38, 12.77], [-1.57, 2.12, 13.29], [-3.14, 4.25, 13.93], [-0.0, 8.5, 13.93], [-1.57, 6.37, 14.58], [-3.14, 2.12, 15.11], [-1.58, 3.61, 16.03], [-1.56, 0.65, 16.04], [-3.13, 5.39, 16.06], [-3.14, 7.33, 16.07], [-3.14, 2.12, 16.98], [-1.57, 6.37, 17.41], [0.01, 8.49, 18.23], [-3.14, 4.26, 18.23], [-1.56, 2.17, 18.64], [-0.0, 2.12, 6.89], [-7.86, 3.59, 7.6], [-7.86, 0.66, 7.61], [-0.0, 5.46, 7.67], [-0.0, 7.29, 7.67], [-0.0, 2.12, 8.6], [1.57, 6.37, 9.02], [3.14, 8.5, 9.7], [-0.0, 4.25, 9.7], [-7.86, 2.13, 10.34], [-0.0, 6.37, 10.87], [1.57, 7.84, 11.82], [1.57, 4.91, 11.82], [-0.0, 1.17, 11.82], [-0.0, 3.08, 11.82], [0.0, 6.38, 12.77], [-7.86, 2.12, 13.29], [0.0, 4.25, 13.93], [-6.28, 8.5, 13.93], [1.57, 6.38, 14.57], [0.0, 2.12, 15.11], [-7.86, 3.6, 16.04], [-7.84, 0.65, 16.04], [-0.0, 5.42, 16.07], [-0.01, 7.36, 16.06], [-0.02, 2.11, 17.0], [1.56, 6.4, 17.4], [-6.18, 8.41, 18.28], [-0.01, 4.35, 18.27], [-7.86, 2.12, 18.61], [-6.17, 6.18, 28.95], [-1.95, 6.83, 28.95], [-0.9, 5.55, 28.86], [-4.82, 4.4, 28.33], [-1.62, 4.01, 28.51], [-1.55, 8.42, 28.43], [0.8, 5.64, 28.56], [-3.57, 7.05, 28.48], [-3.22, 4.01, 27.72], [-0.01, 8.33, 27.56], [1.35, 7.06, 27.73], [-4.03, 5.66, 27.57], [-6.42, 0.21, 27.65], [-1.61, 6.35, 26.5], [-3.57, 2.7, 26.61], [-5.66, 5.56, 26.62], [-6.33, 0.06, 25.92], [-0.05, 8.39, 25.81], [-3.07, 4.21, 25.86], [-4.06, 5.67, 25.82], [1.05, 7.01, 25.89], [-1.58, 8.45, 25.03], [-1.58, 4.2, 25.01], [-3.61, 7.07, 25.02], [0.56, 5.68, 25.01], [-4.71, 4.25, 25.0], [-6.24, 6.3, 24.25], [-2.07, 7.06, 24.04], [-1.05, 5.66, 24.07], [-4.79, 4.31, 23.27], [-1.67, 4.2, 23.25], [-4.61, 0.07, 23.27], [0.52, 5.75, 23.21], [-3.67, 7.01, 23.21], [-3.19, 4.12, 22.44], [-3.06, 0.17, 22.46], [0.91, 7.14, 22.24], [-4.08, 5.62, 22.27], [-3.02, 8.38, 22.36], [-1.58, 6.35, 21.76], [-3.73, 2.8, 21.27], [-5.81, 5.67, 21.84], [-3.06, 8.13, 20.6], [0.1, 8.19, 20.75], [-3.24, 4.55, 20.73], [-4.71, 5.62, 20.48], [1.58, 7.14, 20.48], [-1.47, 8.07, 19.81], [-1.66, 4.65, 19.82], [-4.39, 7.09, 19.65], [1.24, 5.67, 19.65], [-4.68, 3.92, 19.93], [-3.02, 1.93, 28.95], [-8.23, 2.58, 28.95], [-7.19, 1.3, 28.86], [-1.68, 0.15, 28.33], [-4.76, 8.26, 28.51], [-7.83, 4.17, 28.43], [-5.48, 1.39, 28.56], [-0.42, 2.8, 28.48], [-6.36, 8.26, 27.72], [-6.29, 4.08, 27.56], [-4.94, 2.81, 27.73], [-0.88, 1.41, 27.57], [-0.14, 4.46, 27.65], [-7.9, 2.1, 26.5], [-6.72, 6.95, 26.61], [-2.52, 1.31, 26.62], [-0.05, 4.31, 25.92], [-6.34, 4.14, 25.81], [-6.22, 8.46, 25.86], [-0.92, 1.42, 25.82], [-5.23, 2.76, 25.89], [-7.86, 4.2, 25.03], [-4.73, 8.45, 25.01], [-0.46, 2.82, 25.02], [-5.72, 1.43, 25.01], [1.57, 8.5, 25.0], [-3.12, 2.1, 24.23], [-8.38, 2.78, 24.13], [-7.31, 1.42, 24.18], [1.69, 8.39, 23.27], [-7.79, 0.05, 23.2], [1.51, 4.23, 23.23], [-5.77, 1.4, 23.26], [-0.56, 2.84, 23.28], [-9.33, 0.18, 22.37], [-6.38, 4.14, 22.42], [-5.19, 2.77, 22.51], [-1.17, 1.47, 22.54], [-0.1, 4.35, 22.38], [-7.82, 2.15, 21.82], [-6.77, 7.11, 21.87], [-2.56, 1.46, 21.26], [-0.07, 4.62, 20.61], [-6.23, 4.41, 20.65], [3.08, 8.34, 20.63], [-0.81, 1.56, 20.87], [-5.45, 2.68, 20.83], [-7.91, 3.96, 19.97], [-7.79, 0.29, 19.96], [0.03, 2.91, 20.13], [-6.31, 1.34, 20.11], [-1.61, 0.34, 19.93]], "relaxed_positions_A": [[-6.29, 2.12, 6.89], [-4.72, 3.59, 7.6], [-4.71, 0.66, 7.61], [-6.29, 5.46, 7.67], [-6.29, 7.29, 7.67], [-6.29, 2.12, 8.6], [-4.71, 6.37, 9.02], [-3.14, 8.5, 9.7], [-6.29, 4.25, 9.7], [-4.71, 2.13, 10.34], [-6.28, 6.37, 10.87], [-4.71, 7.84, 11.82], [-4.71, 4.91, 11.82], [-6.28, 1.17, 11.82], [-6.28, 3.08, 11.82], [-6.28, 6.38, 12.77], [-4.71, 2.12, 13.29], [-6.29, 4.26, 13.94], [-3.15, 8.5, 13.94], [-4.71, 6.36, 14.56], [-6.28, 2.12, 15.12], [-4.73, 3.59, 16.07], [-4.71, 0.63, 16.04], [-6.3, 5.41, 16.09], [-6.27, 7.34, 16.08], [-6.26, 2.12, 17.0], [-4.68, 6.34, 17.42], [-3.14, 8.4, 18.32], [-6.38, 4.34, 18.28], [-4.72, 2.07, 18.63], [-3.14, 2.12, 6.89], [-1.57, 3.59, 7.6], [-1.57, 0.66, 7.61], [-3.15, 5.46, 7.67], [-3.15, 7.29, 7.67], [-3.14, 2.12, 8.6], [-1.57, 6.37, 9.02], [-0.0, 8.5, 9.7], [-3.14, 4.25, 9.7], [-1.57, 2.13, 10.34], [-3.14, 6.37, 10.87], [-1.57, 7.84, 11.82], [-1.57, 4.91, 11.82], [-3.14, 1.17, 11.82], [-3.14, 3.08, 11.82], [-3.14, 6.38, 12.77], [-1.57, 2.12, 13.29], [-3.15, 4.25, 13.93], [0.01, 8.5, 13.93], [-1.57, 6.37, 14.55], [-3.14, 2.12, 15.11], [-1.58, 3.63, 16.04], [-1.56, 0.66, 16.07], [-3.13, 5.39, 16.05], [-3.14, 7.34, 16.07], [-3.14, 2.12, 16.99], [-1.57, 6.38, 17.38], [0.0, 8.48, 18.28], [-3.15, 4.27, 18.27], [-1.56, 2.18, 18.64], [-0.0, 2.12, 6.89], [-7.86, 3.59, 7.6], [-7.86, 0.66, 7.61], [-0.0, 5.46, 7.67], [-0.0, 7.29, 7.67], [-0.0, 2.12, 8.6], [1.57, 6.37, 9.02], [3.14, 8.5, 9.7], [-0.0, 4.25, 9.7], [-7.86, 2.13, 10.34], [0.0, 6.37, 10.87], [1.57, 7.84, 11.82], [1.57, 4.91, 11.82], [0.0, 1.17, 11.82], [0.0, 3.08, 11.82], [0.0, 6.38, 12.77], [-7.86, 2.12, 13.29], [0.0, 4.25, 13.94], [-6.28, 8.5, 13.94], [1.57, 6.39, 14.56], [-0.0, 2.13, 15.12], [-7.86, 3.59, 16.06], [-7.85, 0.66, 16.06], [0.0, 5.41, 16.07], [-0.01, 7.36, 16.06], [-0.03, 2.13, 17.0], [1.54, 6.41, 17.42], [-6.19, 8.41, 18.28], [-0.0, 4.35, 18.32], [-7.86, 2.12, 18.61], [-6.18, 6.2, 28.99], [-1.96, 6.85, 28.99], [-0.91, 5.57, 28.9], [-4.83, 4.42, 28.36], [-1.63, 4.03, 28.55], [-1.56, 8.44, 28.47], [0.79, 5.66, 28.6], [-3.58, 7.07, 28.52], [-3.23, 4.03, 27.76], [-0.02, 8.35, 27.59], [1.34, 7.08, 27.77], [-4.04, 5.68, 27.61], [-6.44, 0.23, 27.68], [-1.62, 6.37, 26.54], [-3.58, 2.72, 26.65], [-5.67, 5.58, 26.66], [-6.34, 0.08, 25.95], [-0.06, 8.41, 25.84], [-3.08, 4.23, 25.9], [-4.07, 5.69, 25.86], [1.04, 7.03, 25.93], [-1.59, 8.47, 25.06], [-1.59, 4.22, 25.05], [-3.62, 7.08, 25.06], [0.55, 5.69, 25.05], [-4.72, 4.26, 25.04], [-6.22, 6.35, 24.25], [-2.08, 7.05, 24.12], [-1.05, 5.67, 24.15], [-4.76, 4.26, 23.3], [-1.64, 4.2, 23.28], [-4.66, 0.04, 23.28], [0.5, 5.77, 23.25], [-3.65, 7.0, 23.25], [-3.14, 4.15, 22.45], [-3.14, 0.12, 22.47], [0.91, 7.14, 22.3], [-4.09, 5.62, 22.34], [-3.06, 8.38, 22.37], [-1.59, 6.37, 21.81], [-3.73, 2.79, 21.36], [-5.82, 5.67, 21.86], [-3.11, 8.09, 20.61], [0.07, 8.21, 20.74], [-3.21, 4.53, 20.72], [-4.66, 5.65, 20.57], [1.53, 7.1, 20.55], [-1.48, 8.12, 19.84], [-1.65, 4.6, 19.84], [-4.37, 7.05, 19.64], [1.24, 5.69, 19.64], [-4.71, 3.92, 19.94], [-3.03, 1.95, 28.99], [-8.24, 2.6, 28.99], [-7.2, 1.32, 28.9], [-1.69, 0.17, 28.36], [-4.78, 8.28, 28.55], [-7.84, 4.19, 28.47], [-5.49, 1.41, 28.6], [-0.43, 2.82, 28.52], [-6.37, 8.28, 27.76], [-6.3, 4.1, 27.59], [-4.95, 2.83, 27.77], [-0.9, 1.43, 27.61], [-0.15, 4.48, 27.68], [-7.91, 2.12, 26.54], [-6.73, 6.97, 26.65], [-2.53, 1.33, 26.66], [-0.06, 4.33, 25.95], [-6.35, 4.16, 25.84], [-6.23, 8.48, 25.9], [-0.93, 1.44, 25.86], [-5.24, 2.78, 25.93], [-7.87, 4.22, 25.06], [-4.74, 8.47, 25.05], [-0.47, 2.83, 25.06], [-5.74, 1.44, 25.05], [1.56, 8.51, 25.04], [-3.12, 2.11, 24.22], [-8.37, 2.79, 24.19], [-7.32, 1.43, 24.23], [1.64, 8.46, 23.3], [-7.79, 0.02, 23.26], [1.5, 4.24, 23.27], [-5.8, 1.39, 23.29], [-0.48, 2.87, 23.29], [-9.32, 0.11, 22.47], [-6.4, 4.16, 22.49], [-5.26, 2.75, 22.53], [-1.05, 1.5, 22.54], [-0.09, 4.38, 22.38], [-7.84, 2.14, 21.84], [-6.77, 7.1, 21.87], [-2.56, 1.47, 21.37], [-0.04, 4.65, 20.61], [-6.25, 4.36, 20.7], [3.09, 8.38, 20.69], [-0.85, 1.61, 20.84], [-5.43, 2.63, 20.82], [-7.89, 3.97, 20.0], [-7.82, 0.28, 20.0], [0.04, 2.92, 20.11], [-6.32, 1.32, 20.11], [-1.58, 0.33, 19.95]], "largest_force_eV_per_A": 0.032}, "notes_on_the_results": {"warnings": ["ScB₁₂ has few states at its Fermi level, which its faces, strain or doping can therefore move, and it's calculated without spin–orbit coupling."]}, "run_times": ["structure search with the learned potential PET-MAD and D3 (194 atoms): 773 s on 16 vCPUs (AMD EPYC).", "r²SCAN+rVV10 relaxation of a slab in our DFT code, 7 runs (90 to 194 atoms): 99 to 1,603 s each on 16 vCPUs (AMD EPYC, Intel Xeon).", "r²SCAN+rVV10 single point of a slab in our DFT code, 4 runs (90 to 194 atoms): 149 to 790 s each on 60 vCPUs (AMD EPYC, Intel Xeon).", "r²SCAN+rVV10 single point of a slab in our DFT code, 4 runs (90 to 104 atoms): 149 to 348 s each on 16 vCPUs (Intel Xeon)."]}